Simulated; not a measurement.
{"formula": "SrIn2As2", "space_group": "P6_3/mmc", "property": "lattice thermal conductivity", "of": {"temperature_K": 300}, "method": {"name": "the phonons' Boltzmann equation with three-phonon, four-phonon and isotope scattering but none by electrons, and wave-like tunnelling between branches, on forces from r²SCAN+rVV10", "program": "The DFT code, phono3py 4.13 and FourPhonon 1.3, with our own scripts for the force constants", "known_error": "In our test of r²SCAN near 300 K on 44 crystals that are bonded in three dimensions, it lay typically 13% above single crystals' measured values and 50% above polycrystals', and one in ten was off by a factor of 2. None of those was a metal or a magnet, or held hydrogen."}, "notes": ["The crystal is taken as perfectly ordered, and any mixing of its elements on one kind of site, as in a solid solution, would usually lower the conductivity, and greatly if their masses differ widely.", "The conductivity is a mean over directions, for the perfect lattice as it is at 0 K, whether or not that survives to this temperature.", "The force constants were fitted to the forces in 68 randomly displaced supercells, without the long-range forces of Born charges, which need a gap.", "The strongest bonds set the cubic forces' share, which says little of a loosely held atom.", "The carriers' medians are weighted by the heat that each mode carries, and that of the free path needn't be the product of the other two. These medians follow whichever modes still carry the heat, so more scattering can raise them.", "Branches are counted from the lowest at each wavevector.", "The phonons' mesh has 867 wavevectors, and a listed mode's share of the heat is that of all its equivalent wavevectors together. The modes nearest Γ also stand for the longer waves that the mesh misses, so their shares, and those of the lowest frequencies, depend on the mesh.", "Tunnelling between branches is in the conductivity, and is left out of the shares of the heat and of the medians.", "The heat capacity and the diffusivity too are the vibrations' alone.", "The supercells' electrons are smeared by 0.2 eV, which weakens any anomaly that comes from the Fermi surface.", "Wavevectors q are in the reciprocal axes of the conventional cell."], "caution": "Some of these results are doubtful; see the notes after them.", "values": {"conductivity_W_per_m_K": 5.4, "conductivity_by_axis_W_per_m_K": {"a": 5.9, "b": 5.9, "c": 4.3}, "isotopically_pure_conductivity_W_per_m_K": 5.4, "conductivity_in_100_nm_grains_W_per_m_K": 3.4, "conductivity_by_axis_within_one_100_nm_grain_W_per_m_K": {"a": 3.8, "b": 3.8, "c": 2.5}, "frequency_below_which_heat_is_carried_in_100_nm_grains_cm-1": {"50%": 61, "90%": 127}, "percent_of_heat_by_the_lowest_three_branches_in_100_nm_grains": 36, "lattice_thermal_diffusivity_mm2_per_s": 3.8, "isochoric_heat_capacity_MJ_per_m3_K": 1.42, "heat_carriers": {"median_free_path_nm": 37, "median_speed_km_per_s": 2.0, "median_lifetime_ps": 21, "percent_of_heat_capacity_that_carries_half_the_heat": 2.2}, "frequency_below_which_heat_is_carried_cm-1": {"50%": 48, "90%": 112}, "percent_of_heat_by_frequency_cm-1": {"0 to 20": 14, "20 to 40": 27, "40 to 60": 24, "60 to 80": 19, "80 to 100": 4, "100 to 120": 6, "120 to 140": 3, "over 140": 5}, "percent_of_heat_by_branch": {"1": 15, "2": 17, "3": 14, "4": 9, "5": 14, "6": 3, "7 to 30": 26}, "modes_that_carry_the_most_heat": [{"branch": 3, "at": "q = (1/17, 0, 0)", "equivalent_wavevectors": 6, "frequency_cm-1": 23, "speed_km_per_s": 4.2, "lifetime_ps": 81, "percent_of_heat": 4.4}, {"branch": 2, "at": "q = (1/17, 0, 1/3)", "equivalent_wavevectors": 12, "frequency_cm-1": 20, "speed_km_per_s": 2.3, "lifetime_ps": 120, "percent_of_heat": 4.3}, {"branch": 5, "at": "q = (1/17, 0, 1/3)", "equivalent_wavevectors": 12, "frequency_cm-1": 33, "speed_km_per_s": 3.9, "lifetime_ps": 39, "percent_of_heat": 3.8}, {"branch": 2, "at": "q = (1/17, 0, 0)", "equivalent_wavevectors": 6, "frequency_cm-1": 13, "speed_km_per_s": 2.4, "lifetime_ps": 200, "percent_of_heat": 3.5}, {"branch": 5, "at": "q = (0, 0, 1/3)", "equivalent_wavevectors": 2, "frequency_cm-1": 26, "speed_km_per_s": 4.2, "lifetime_ps": 96, "percent_of_heat": 2.5}, {"branch": 1, "at": "q = (1/17, 0, 1/3)", "equivalent_wavevectors": 12, "frequency_cm-1": 19, "speed_km_per_s": 2.2, "lifetime_ps": 72, "percent_of_heat": 2.4}, {"branch": 1, "at": "q = (1/17, 0, 0)", "equivalent_wavevectors": 6, "frequency_cm-1": 12, "speed_km_per_s": 2.2, "lifetime_ps": 140, "percent_of_heat": 2.3}, {"branch": 5, "at": "q = (1/17, 1/17, 1/3)", "equivalent_wavevectors": 12, "frequency_cm-1": 45, "speed_km_per_s": 3.6, "lifetime_ps": 32, "percent_of_heat": 2.1}], "heat_capacity_weighted_anharmonic_linewidth_percent_of_frequency": 0.9, "cubic_forces_at_classical_thermal_displacements_percent_of_harmonic": 19, "four_phonon_percent_of_heat_carrying_phonons_scattering": 7, "tunnelling_percent_of_conductivity": 2}, "structure": {"cell": {"a": 4.229, "c": 18.13}, "sites": [["Sr", "2a", 0, 0, 0], ["In", "4f", "1/3", "2/3", 0.1733], ["As", "4f", "1/3", "2/3", 0.6087]], "relaxed_in": "r²SCAN+rVV10", "starting_structure": "a calculated one from the Materials Project"}, "ground_state": {"method": "r²SCAN+rVV10", "program": "dft", "energy_above_hull_meV_per_atom": 0, "magnetic_order": "none"}, "notes_on_the_results": {"notes": ["In r²SCAN+rVV10 the crystal has no gap, or one of under 0.1 eV. Heat that electrons carry, which is most of a good metal's, is left out, and so is their scattering of phonons. In our test, InAs, InSb and black phosphorus, whose calculated gaps are under 0.1 eV, came within 13% of their measured conductivities. Cu, TiC and θ-TaN came within 15% of the lattice's part in published calculations that have that scattering, but W was 4 times as high. Al was about 2 to 3.5 times as high as published even without it. TiN, HfN, TaC and NbC, which were checked for their high values, were 4 to 9 times as high as published lattice parts.", "The conductivity would be 8% higher without four-phonon scattering, and 2% lower in the relaxation-time approximation.", "Our own correction for the longest sound waves, which phono3py's mesh samples poorly, gives 10% of the conductivity.", "The grains' walls are taken to scatter every phonon. The conductivity in grains includes 0.10 W/(m K) of tunnelling, which was calculated again with the walls' scattering added to the modes' widths. The values by axis within one grain include tunnelling.", "By the fitted force constants, the lowest optical mode at Γ is 32 cm⁻¹, moving the atoms mostly perpendicular to c, with 50% of its kinetic energy on In, 29% on As and 21% on Sr; and the lowest mode of the waves that double the cell, at A, is 20 cm⁻¹, moving the atoms mostly perpendicular to c, with 50% of its kinetic energy on In, 31% on As and 19% on Sr. Under 40 cm⁻¹ the fit can be off by tens of cm⁻¹, and can hide a weak instability. A mode can be low because its atoms are heavy, so these shares needn't show which atom is held most loosely.", "A separate calculation of its harmonic spectrum, by frozen waves, found no imaginary mode at its own wavevectors.", "The remaining notes are on the crystal's structure and ground state.", "Learned potentials relaxed some other structures of this formula and put them higher, and DFT didn't calculate them, so one may still be lower.", "In r²SCAN+rVV10, a gap as narrow as this crystal's is often half the real one, or less."]}, "run_times": {"this_property": ["Drawing of randomly displaced supercells: 1 s on 4 vCPUs (AMD EPYC).", "r²SCAN+rVV10 single point, 47 runs: from 17 s (30 atoms, 32 k-points) to 68 s (50 atoms, 24 k-points) on 16 vCPUs, summing to 31 min.", "r²SCAN+rVV10 single point, 22 runs: from 53 s (30 atoms, 36 k-points) to 4.7 min (50 atoms, 24 k-points) on 4 vCPUs, summing to 38 min.", "r²SCAN+rVV10 single point, 3 runs (24 k-points): from 3 s (40 atoms) to 4 s (50 atoms) on one H100 GPU, summing to 11 s.", "phono3py and FourPhonon, phonon Boltzmann transport with three-phonon scattering and randomly sampled four-phonon processes, after a fit of force constants to given forces (10 atoms, 867 three-phonon q-points): 2.9 min on 16 vCPUs (AMD EPYC).", "Together these used 11 vCPU-hours and 11 s of an H100."]}}